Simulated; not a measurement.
{"formula": "Ta2VSi2", "space_group": "P4/mbm", "property": "magnetic ground state among collinear orders", "method": {"name": "r²SCAN", "program": "dft", "known_error": "On metals of V to Ni other than oxides and halides in our tests, it told rightly whether a magnet has a net moment or is an antiferromagnet in 82 of 96, made strong magnets' net moments 14% too large on average, and gave moments to 13 of 22 that have no magnetic order. Its competing phases and elements may have used any of our builds. Put on one zero, their energies agreed within 0.13 meV per atom in nine of ten, but about one magnetic run in fifty ended in another state."}, "notes": ["The moments are spins alone, and a site's is that within a sphere whose radius is about 0.4 of its atom's shortest bond.", "The values with spin–orbit coupling rest on a further run, with no atom moved and the spins started along c. All the others leave it out.", "The polarisation is averaged over about 0.1 eV.", "Moments that are too large can reverse the polarisation's sign, as they do in iron.", "In our tests r²SCAN made most magnetic metals' net moments too large, a few by over half. A weak moment can be several times too large, and even a large one may not be real."], "caution": "Some of these results are doubtful; see the notes after them.", "structure": {"cell": {"a": 6.479, "c": 3.535}, "sites": [["Ta", "4g", 0.1715, 0.6715, 0], ["V", "2b", 0, 0, 0.5], ["Si", "4h", 0.3699, 0.8699, 0.5]], "relaxed_in": "r²SCAN", "starting_structure": "a calculated one from the Alexandria database"}, "values": {"magnetic_order": "ferromagnetic", "kind_of_order_is_decided_in_this_method": true, "net_moment_μB_per_formula_unit": 0.83, "magnetisation_T": 0.13, "site_moments_μB": {"Ta": -0.05, "V": 0.85}, "spin_polarisation_at_fermi_level_percent": 29, "with_spin_orbit": {"sizes_of_spin_moments_μB": {"V": 0.85}, "net_spin_moment_μB_per_formula_unit": 0.84}, "without_it_on_the_same_k_points": {"sizes_of_spin_moments_μB": {"V": 0.88}, "net_spin_moment_μB_per_formula_unit": 0.87}, "list_of_orders": [{"order": "parallel spins", "energy_meV_per_magnetic_atom": 0}, {"order": "no moments", "energy_meV_per_magnetic_atom": 28}]}, "ground_state": {"method": "r²SCAN", "program": "dft", "energy_above_hull_meV_per_atom": 67}, "notes_on_the_results": {"notes": ["By their coarse meshes of k-points, the list's energies can be several meV off.", "This is the lowest state found from ten collinear starts. The list's distances and energies, per V, are from rougher runs with fewer k-points, on the structure relaxed from parallel spins. With the two compared states relaxed and with the full k-points, the best other state lies 23 meV per V higher."]}}